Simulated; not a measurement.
{"formula": "LuTaO4", "space_group": "P2/c", "property": "point defect", "of": {"defect": "Cl on O's site", "site": ["O", "4g", 0.2476, 0.0832, 0.595]}, "method": {"name": "HSE06 supercell at one k-point, with the atoms held where r²SCAN left them after a search in PBEsol, and corrected for its size", "program": "VASP 6.6.1, with our DFT code for the band gap and the permittivities, and pydefect 0.10.1 for the correction", "known_error": "Twenty donors' levels were 0.13 eV from measured ones on average, but the eight deeper than 0.1 eV were 0.3 off and the worst 1.2."}, "notes": ["Only the nearest neighbours are listed, so longer bonds may be left out.", "In such a compound of Ta, HSE06's gap may be too wide as well as too narrow, and the levels' depths err with it.", "The remaining notes are on the crystal's structure and ground state.", "In a wide-gap oxide of Ti, V, Nb, Ta, Mo or W, the gap in r²SCAN is typically 0 to 15% below the measured edge of absorption, by our tests.", "With spin–orbit coupling a gap in r²SCAN is usually too narrow, so it needn't be nearer the real one than the gap without."], "caution": "Some of these results are doubtful; see the notes after them.", "values": {"host_band_gap_eV": 5.75, "stable_charges": [1, 0], "further_charges_may_be_stable": true, "transition_levels": [{"charges": "+1/0", "above_valence_band_eV": 4.79, "below_conduction_band_eV": 0.96}]}, "structure": {"cell": {"a": 5.054, "b": 5.426, "c": 5.232, "beta": 96.04}, "sites": [["Lu", "2e", 0, 0.231, 0.25], ["Ta", "2f", 0.5, 0.6968, 0.25], ["O", "4g", 0.2476, 0.0832, 0.595], ["O", "4g", 0.2669, 0.4328, -0.001]], "relaxed_in": "r²SCAN", "starting_structure": "a calculated one from the Materials Project"}, "ground_state": {"method": "r²SCAN", "program": "our DFT code", "energy_above_hull_meV_per_atom": 0, "magnetic_order": "none"}, "notes_on_the_results": {"notes": ["Charges from +1 to −1 were calculated, in a supercell of 96 atoms whose images lie 10.9 Å apart. There, at one mean-value k-point, away from Γ, VASP relaxed ten defect structures with PBEsol, and then, with r²SCAN, the best at each charge that the defect held. A relaxation stops, often at its first step in the second functional, once it is predicted to gain under 4 meV more in the first or 8 meV in the second, and that gain is counted. One that runs out of steps may have up to 50 meV left. The size correction (after Kumagai and Oba) uses a static permittivity of 14 to 26 by axis. Of two sites it is on the one that is lowest at a charge of +1, by 0.35 eV in PBEsol. Its other charges were started only there, and on another site its levels may differ.", "VASP then ran HSE06 on two of the defect's structures and on the perfect cell, with the atoms held. Those are the states that were stable in r²SCAN or might become so, and the hybrid hasn't tested any other charge. The valence-band top is the perfect cell's highest level, moved by r²SCAN's step from its k-point to the true top, and the gap of 5.8 eV is HSE06's by our DFT code. These values leave out spin–orbit coupling, which narrows the ground state's gap by 0.10 eV.", "As the Fermi level rises through the gap, the defect's charge goes from +1 to 0. (+1/0) lies 4.79 eV above the valence-band top and 0.96 eV below the conduction-band bottom. No negative state was found to be stable in the gap.", "Counting from the valence-band top, the study from r²SCAN's energies, in the same gap, has (+1/0) at 4.84 eV.", "At a charge of +1, it has 1 Ta at 2.35 Å, 2 Lu at 2.56 Å and 6 O at 2.75 to 2.83 Å, where O had 1 Ta at 1.87 Å, 2 Lu at 2.23 to 2.31 Å and 6 O at 2.68 to 2.88 Å. At a charge of 0, with one unpaired electron and 80% of the atoms' spin on one Ta, it has 1 Ta at 2.35 Å, 2 Lu at 2.53 Å and 6 O at 2.73 to 2.86 Å, where O had 1 Ta at 1.87 Å, 2 Lu at 2.23 to 2.31 Å and 6 O at 2.75 to 2.97 Å, and lies 0.3 Å off the site.", "At a charge of −1 the extra electrons spread widely from each of the search's usual starting structures that settled in PBEsol, whose conduction band lies too low. So four distorted starting structures were relaxed again at a k-point where that band lies 0.15 eV higher. None gave a settled structure with those electrons localised in the gap. A DX centre isn't ruled out."]}, "run_times": {"this_property": ["Our DFT code, r²SCAN single point (12 atoms, 72 k-points): 11 s on 4 vCPUs (Intel Xeon).", "Our DFT code, HSE06 single point with band energies (12 atoms, 40 k-points, bands at 5 k-points): 46 s on 16 vCPUs (AMD EPYC).", "Our DFT code, r²SCAN single point with band energies (12 atoms, 126 k-points, bands at 4 k-points): 14 s on 4 vCPUs (Intel Xeon Platinum 8259CL).", "Our DFT code, r²SCAN DFPT Γ-point phonons, permittivity and Born charges with their ground state (12 atoms, 72 k-points, further k-points of its own for the field's response): 4 s on one H100 GPU.", "pydefect, finite-size charge corrections, 11 runs: 2 to 4 s each on 4 vCPUs, summing to 30 s.", "Its runs, timed or not, include those on the perfect crystal, and the semilocal search for the defect's structures."]}}